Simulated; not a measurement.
{"formula": "SrMnO2Cl", "space_group": "Cmcm", "property": "effective masses", "method": {"name": "r²SCAN+U without spin–orbit coupling or phonons, as the bare bands' conductivity masses, averaged over each edge's carriers at 300 K", "program": "The DFT code and BoltzTraP2 26.3.1"}, "notes": ["A carrier's mass is the harmonic mean over directions.", "The distance to the next band is the least at one k-point, among the states within 0.1 eV of the edge.", "The moments are held in their order, which a real crystal may have lost at 300 K. Another order, even of nearly the same energy, can halve or double a heavy mass.", "Values are capped at 50 mₑ. A heavier mass is only rough, and the interpolation's noise can make it far too light.", "These masses can depend strongly on the U, and with the same U two codes differed by a quarter in one of our tests. Real carriers in such a crystal may hop as small polarons, which are left out.", "The remaining notes are on the crystal's structure and ground state.", "In our tests on oxides, the gap in r²SCAN with a U missed measured ones by 0.5 eV on average, and was about as often too wide as too narrow.", "r²SCAN+U can choose the wrong magnetic order, or give one to a crystal that really has none."], "caution": "Some of these results are doubtful; see the notes after them.", "structure": {"cell": {"a": 5.709, "b": 11.847, "c": 5.445}, "sites": [["Sr", "4c", 0, 0.1216, 0.25], ["Mn", "4c", 0, 0.4936, 0.25], ["O", "8e", 0.273, 0, 0], ["Cl", "4c", 0, 0.7414, 0.25]], "relaxed_in": "r²SCAN+U (U = 1.7 eV on Mn)", "starting_structure": "a calculated one from the Alexandria database"}, "values": {"electron_mass_mₑ": 2.6, "electron_masses_by_direction_mₑ": {"along c": 0.89, "along a": 32, "along b": "over 50"}, "electron_density_of_states_mass_mₑ": 11, "effective_density_of_conduction_states_at_300_K_per_cm3": 8.6e+20, "distance_to_the_next_conduction_band_of_its_spin_eV": 0.0, "hole_mass_mₑ": 5.2, "hole_masses_by_direction_mₑ": {"along c": 1.9, "along a": 33, "along b": "over 50"}, "hole_density_of_states_mass_mₑ": 15, "effective_density_of_valence_states_at_300_K_per_cm3": 1.4e+21, "distance_to_the_next_valence_band_of_its_spin_eV": 0.0}, "ground_state": {"method": "r²SCAN+U", "program": "dft", "energy_above_hull_meV_per_atom": 0, "magnetic_order": "antiferromagnetic"}, "notes_on_the_results": {"notes": ["Electrons: 0.89 mₑ along c, 32.4 along a and 140 along b, with a harmonic mean of 2.59. Their density-of-states mass, with all bands and valleys, is 10.6 mₑ. Two bands of one spin meet at the edge, to within 5 meV.", "Holes: 1.87 mₑ along c, 33.3 along a and 61 along b, with a harmonic mean of 5.17. Their density-of-states mass, with all bands and valleys, is 14.5 mₑ. Two bands of one spin meet at the edge, to within 5 meV.", "HSE06 puts a band edge in another valley, so the masses may differ from these.", "The magnetic cell is twice as large as the crystal's primitive cell. That folds the bands, so the next band can be the same one, brought from another wavevector."], "on_the_method": {"known_error": "We have no test on magnets or on bands as narrow as its holes', whose masses depend strongly on the functional and the U, and whose real carriers often hop as small polarons."}}, "run_times": {"this_property": ["r²SCAN+U single point with band energies, 6 runs (20 atoms, 120 k-points, spin-polarised): from 18 s (bands at 2 k-points) to 1.9 min (bands at 320 k-points) on 16 vCPUs, summing to 4.8 min.", "BoltzTraP2, band interpolation and Boltzmann transport (20 atoms, 20 bands, 527 irreducible k-points): 7 s on 4 vCPUs (Intel Xeon).", "Together these used 77 vCPU-minutes."]}}